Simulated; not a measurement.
{"material": "amorphous Zr₉₀Ti₁₀ oxide", "family": "amorphous high-κ oxides", "design": {"base": "Zr", "second": "Ti", "second_percent": 10, "third": null, "third_percent": 0, "fourth": null, "fourth_percent": 0, "nitrogen": 0}, "nominal_atomic_percent": {"O": 66.67, "Ti": 3.33, "Zr": 30.0}, "method": "One cell of this glass, which learned potentials quenched from the melt and DFT then relaxed. One cell's values scatter about the glass's. Springs kept the hot anions from pairing. So fast a quench leaves more disorder than a real glass has, and the composition may really crystallise or unmix. VASP then calculated the cells in r²SCAN+rVV10 at one k-point, without spin. A cell counts as relaxed if no force is over 0.15 eV/Å. A learned potential proposes how the ions follow a strain or a field, and directions in which it slides are pinned. That can leave one cell's modulus a fifth too high. The moduli are Voigt's averages, an upper bound. Neighbours are counted within 1.32 times the cation's usual distance to its three nearest anions, and their means are over the cations. The mean bond length averages each kind of bond's median. The formation energy is from the elements' crystals and molecules, whose runs had their own cutoff and k-meshes, with no correction. The electrons' responses are plain r²SCAN's. The spectrum is of independent electrons on a finer mesh, with the empty bands raised by HSE06's shift. Tauc's line is fitted where α is 30,000 to 200,000 per cm, and no gap is given where it ends well below the cells' lowest transitions. The index is at 633 nm, from ε∞ in a finite field, with that spectrum's dispersion.", "check_against_measurements": {"summary": "Against measurements on dense films and bulk glasses of oxides and oxynitrides, this method's mean error, and its root-mean-square error in a change, were: density 1% low and 5% (45 cases); Young's modulus 18% low and 21% (29 cases); index 1% high and 3% (34 cases); dielectric constant κ 3% low and 37% (76 cases); Tauc gap 13% low and 23% (31 cases, and 1 with no value). Over amorphous materials of all sorts, they were 1% high and 2% for 50 bond lengths, and 1% high and 13% for 53 coordination numbers. No formation energy or thermal conductivity was compared.", "properties": {"density": {"bar": "met", "least_change_taken_as_resolved": "12%"}, "Young's modulus": {"bar": "missed, with an error in a change of 21% (23% among films), against a bar of 11% and 64% for predicting no change", "least_change_taken_as_resolved": "26%"}, "refractive index": {"bar": "missed, with an error in a change of 4.1% among films, against a bar of 3.5% and 19% for predicting no change", "least_change_taken_as_resolved": "7%"}, "dielectric constant κ": {"bar": "missed, with an error in a change of 37% (45% among films), against a bar of 15% and 90% for predicting no change", "least_change_taken_as_resolved": "57%"}, "Tauc gap": {"bar": "missed, with an error in a change of 23%, against a bar of 9% and 39% for predicting no change", "least_change_taken_as_resolved": "26%"}, "mean bond length": {"bar": "missed, with an error in a change of 2.7% among films, against a bar of 2% and 22% for predicting no change", "least_change_taken_as_resolved": "4%"}, "mean coordination number": {"bar": "missed, with an error in a change of 13% (15% among films), against a bar of 10% and 69% for predicting no change", "least_change_taken_as_resolved": "17%"}}}, "known_limit": "In the comparison with measurements, five of nine films with much La or Zr had a calculated κ of 1.6 to 1.8 times the measured one, though two of LaLuO₃ had a third too little. So a rise in κ that comes from adding either may not be real.", "atoms_in_the_cell": {"O": 66, "Ti": 3, "Zr": 30}, "density_g_per_cm3": 5.591, "youngs_modulus_gpa": 145.715, "mean_coordination": 6.727, "mean_bond_length_angstrom": 2.137, "formation_energy_ev_per_atom": -3.638, "bulk_modulus_gpa": 112.238, "shear_modulus_gpa": 56.759, "failures": [], "structure_from_the_learned_potential": {"cubic_cell_side_angstrom": 10.566, "positions_angstrom": {"O": [[0.112, 9.853, 6.84], [10.007, 5.013, 8.304], [6.423, 3.01, 4.973], [7.204, 4.227, 2.422], [5.107, 1.451, 2.872], [10.529, 7.737, 8.828], [10.346, 4.997, 2.432], [5.734, 6.87, 3.461], [8.646, 1.398, 5.418], [3.473, 0.018, 0.481], [8.439, 9.749, 0.067], [0.674, 5.176, 10.476], [9.938, 3.26, 6.671], [5.642, 6.632, 8.574], [7.956, 6.684, 9.024], [0.969, 2.954, 8.586], [9.123, 9.212, 3.248], [4.76, 4.392, 3.003], [2.809, 7.706, 8.205], [9.856, 7.255, 0.758], [8.55, 8.388, 6.083], [8.166, 6.48, 3.942], [9.578, 1.071, 8.277], [7.217, 9.217, 8.137], [6.535, 2.106, 0.04], [2.633, 10.496, 2.949], [2.852, 6.056, 3.26], [2.443, 2.501, 3.633], [7.734, 1.576, 2.436], [0.38, 10.32, 1.503], [7.34, 5.379, 6.26], [2.764, 10.182, 7.03], [6.742, 10.483, 5.873], [1.697, 8.092, 0.724], [1.322, 2.608, 0.54], [2.477, 5.13, 8.429], [8.592, 4.529, 10.49], [5.585, 1.331, 7.949], [0.161, 6.422, 6.257], [10.339, 2.366, 2.774], [6.875, 7.501, 1.1], [1.456, 1.775, 6.143], [4.31, 1.405, 5.795], [3.212, 2.0, 8.625], [3.109, 3.889, 6.377], [4.297, 9.647, 4.825], [8.91, 3.982, 4.438], [7.69, 3.374, 8.282], [4.552, 7.794, 0.143], [4.751, 5.486, 5.328], [0.46, 7.218, 3.317], [6.03, 10.294, 0.541], [6.404, 9.743, 3.176], [5.31, 7.879, 6.364], [9.15, 2.025, 0.314], [1.309, 10.029, 9.414], [2.678, 6.631, 5.983], [5.658, 4.954, 0.44], [4.748, 9.651, 8.921], [0.588, 0.494, 4.199], [0.986, 4.338, 4.899], [3.005, 5.397, 0.806], [4.051, 2.746, 0.404], [3.887, 8.194, 2.581], [5.138, 4.131, 8.059], [1.855, 8.822, 4.929]], "Ti": [[9.792, 6.226, 9.671], [7.787, 0.842, 0.75], [4.283, 2.603, 7.249]], "Zr": [[1.455, 1.455, 2.084], [5.587, 3.1, 1.694], [3.91, 7.588, 4.597], [9.024, 3.61, 1.851], [6.54, 5.105, 4.224], [1.03, 4.558, 7.029], [7.234, 7.33, 7.067], [1.148, 0.874, 7.938], [2.436, 3.844, 10.063], [9.542, 3.068, 9.107], [4.826, 1.097, 9.857], [10.045, 5.814, 4.38], [1.212, 6.259, 1.552], [4.507, 10.054, 2.238], [7.54, 8.099, 2.871], [6.71, 4.949, 9.347], [4.607, 6.38, 1.662], [2.996, 8.829, 9.854], [3.103, 4.328, 4.34], [0.517, 9.242, 3.266], [6.425, 8.531, 9.984], [2.597, 0.378, 5.018], [1.284, 8.095, 6.87], [10.389, 9.06, 10.517], [10.517, 2.373, 4.802], [6.687, 1.037, 4.206], [4.071, 5.925, 7.372], [7.959, 3.369, 6.284], [4.996, 10.059, 6.853], [8.643, 10.254, 6.854]]}}, "structure_relaxed_by_dft": {"cubic_cell_side_angstrom": 10.534, "positions_angstrom": {"O": [[0.153, 9.83, 6.801], [10.009, 4.961, 8.311], [6.397, 3.043, 4.989], [7.156, 4.32, 2.394], [4.975, 1.411, 2.878], [10.502, 7.745, 8.822], [10.334, 4.987, 2.421], [5.726, 6.883, 3.45], [8.599, 1.392, 5.424], [3.395, 0.015, 0.486], [8.313, 9.667, 0.171], [0.741, 5.269, 10.431], [9.927, 3.231, 6.639], [5.643, 6.638, 8.589], [7.965, 6.638, 8.964], [1.008, 2.93, 8.523], [9.221, 9.153, 3.074], [4.745, 4.375, 3.011], [2.782, 7.703, 8.179], [9.749, 7.255, 0.757], [8.561, 8.368, 6.073], [8.158, 6.507, 3.918], [9.584, 1.031, 8.294], [7.197, 9.186, 8.126], [6.435, 2.073, 0.045], [2.595, 10.44, 2.887], [2.837, 6.032, 3.288], [2.422, 2.468, 3.614], [7.515, 1.739, 2.464], [0.369, 10.404, 1.423], [7.358, 5.376, 6.241], [2.826, 10.216, 6.964], [6.727, 10.397, 5.876], [1.604, 8.152, 0.851], [1.107, 2.703, 0.473], [2.519, 5.098, 8.413], [8.613, 4.508, 10.49], [5.581, 1.296, 7.934], [0.138, 6.394, 6.264], [10.305, 2.336, 2.749], [6.764, 7.372, 1.065], [1.48, 1.778, 6.089], [4.438, 1.405, 5.696], [3.249, 2.042, 8.589], [3.134, 3.833, 6.355], [4.361, 9.654, 4.707], [8.873, 3.968, 4.386], [7.724, 3.343, 8.293], [4.483, 7.754, 0.141], [4.74, 5.494, 5.319], [0.494, 7.192, 3.359], [5.935, 10.243, 0.543], [6.486, 9.748, 3.089], [5.265, 7.857, 6.365], [9.001, 1.965, 0.353], [1.298, 10.003, 9.373], [2.643, 6.564, 5.98], [5.607, 4.848, 0.397], [4.679, 9.611, 8.908], [0.591, 0.441, 4.18], [0.985, 4.309, 4.882], [3.017, 5.378, 0.846], [3.918, 2.684, 0.516], [3.842, 8.14, 2.555], [5.194, 4.127, 7.986], [1.939, 8.787, 4.904]], "Ti": [[9.794, 6.213, 9.658], [7.669, 0.818, 0.842], [4.361, 2.606, 7.208]], "Zr": [[1.479, 1.497, 1.981], [5.577, 3.063, 1.725], [3.889, 7.553, 4.57], [8.97, 3.601, 1.886], [6.533, 5.118, 4.214], [1.053, 4.506, 7.009], [7.243, 7.313, 7.051], [1.199, 0.855, 7.881], [2.424, 3.853, 10.056], [9.576, 3.009, 9.139], [4.749, 1.085, 9.835], [10.017, 5.797, 4.381], [1.24, 6.248, 1.609], [4.507, 9.984, 2.228], [7.611, 8.091, 2.755], [6.739, 4.915, 9.33], [4.672, 6.35, 1.648], [2.934, 8.788, 9.87], [3.1, 4.3, 4.337], [0.672, 9.211, 3.16], [6.351, 8.476, 9.935], [2.643, 0.423, 4.933], [1.258, 8.041, 6.835], [10.29, 9.076, 10.502], [10.477, 2.316, 4.769], [6.483, 1.044, 4.286], [4.079, 5.938, 7.356], [7.961, 3.372, 6.283], [4.974, 9.99, 6.839], [8.637, 10.238, 6.842]]}}, "run_times": ["melt and quench on the learned potential PET-MAD-S 1.6 (with VASP's single points, to correct its pressure), 6 runs (99 to 102 atoms): 4,304 to 10,746 s each on 4 vCPUs (AMD EPYC, Intel Xeon).", "r²SCAN+rVV10 relaxation in VASP, 6 runs (99 to 102 atoms): 344 to 1,071 s each on 16 vCPUs (AMD EPYC, Intel Xeon).", "r²SCAN response to a field in VASP, 4 runs (99 to 102 atoms): 1,000 to 2,241 s each on 16 vCPUs (AMD EPYC, Intel Xeon).", "r²SCAN+rVV10 force constants in VASP, 4 runs (99 to 102 atoms): 527 to 995 s each on 16 vCPUs (AMD EPYC, Intel Xeon).", "r²SCAN+rVV10 elastic constants in VASP, 6 runs (99 to 102 atoms): 893 to 1,405 s each on 16 vCPUs (AMD EPYC, Intel Xeon).", "HSE06 levels in VASP, 4 runs (99 to 102 atoms): 194 to 320 s each on 16 vCPUs (AMD EPYC, Intel Xeon).", "r²SCAN optical spectrum in VASP, 4 runs (99 to 102 atoms): 689 to 782 s each on 16 vCPUs (AMD EPYC, Intel Xeon)."]}